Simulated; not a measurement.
{"formula": "ZnUF6", "space_group": "C2/m", "property": "Bader charges", "method": {"name": "r²SCAN+U (U = 1 eV on uranium), with Bader's analysis of the density", "program": "our DFT code", "known_error": "In our tests on over 100 crystals, our DFT code's and VASP's mean charges of an element differed by 0.01 e in the median, and by about 0.3 e at most, in perchlorates, where our DFT code's match a calculation with all the electrons."}, "notes": ["A Bader charge is not an oxidation state: in a salt it's usually smaller, and in an alloy it also counts how the atoms share the space.", "Our own script averages the atoms' charges, and gives any maximum of the density on a bond between two like atoms of a non-metal or metalloid to those atoms.", "The values leave out spin–orbit coupling.", "The remaining notes are on the crystal's structure and ground state.", "The ground state's moments on uranium are the spins alone, without the orbital moments that spin–orbit coupling brings. The real moments on uranium, and their order, may be quite different, or they may vanish.", "An order of f orbitals can distort a crystal far more here than it really does.", "In our tests on UO₂, CeO₂ and CeF₃, the gap in r²SCAN+U was about 1 to 3 eV too narrow (against the measured gaps in Chen and Kaltsoyannis, J. Phys. Chem. C 126, 11426, 2022; Lukens et al., Chemical Science, 2023; and Itoh et al., Journal of Luminescence, 2009).", "With spin–orbit coupling a gap in r²SCAN+U is usually too narrow, so it needn't be nearer the real one than the gap without.", "r²SCAN+U can choose the wrong magnetic order, or give one to a crystal that really has none."], "caution": "The crystal's structure or ground state is in some doubt; see the notes after the results.", "values": {"mean_charges_e": {"Zn": 1.56, "U": 2.89, "F": -0.74}, "mean_basin_volumes_Å3": {"Zn": 8.5, "U": 17.8, "F": 16.7}}, "structure": {"cell": {"a": 9.845, "b": 5.903, "c": 5.759, "beta": 124.2}, "sites": [["Zn", "2a", 0, 0, 0], ["U", "2d", 0, 0.5, 0.5], ["F", "4i", 0.237, 0, 0.3308], ["F", "8j", 0.0505, 0.2417, 0.8115]], "relaxed_in": "r²SCAN+U (U = 1 eV on uranium)", "starting_structure": "a calculated one from the Alexandria database"}, "ground_state": {"method": "r²SCAN+U", "program": "our DFT code", "energy_above_hull_meV_per_atom": 63, "magnetic_order": "ferromagnetic", "kind_of_order_is_decided_in_this_method": false}, "notes_on_the_results": {"notes": ["The basins leave out 9% of the cell, where the density is under 0.001 electrons per bohr³.", "The remaining notes are on the crystal's structure and ground state.", "The crystal's relaxation moved far from the starting structure.", "The crystal's relaxation began in space group Fm-3m with 8 atoms in the primitive cell, and didn't keep that symmetry.", "The magnetic order is undecided, since the lowest states are too close to rank with confidence.", "The gap depends on the order: in r²SCAN+U and on the same k-points, another state, with opposed spins and no net moment, has a gap that is 0.07 eV wider."]}, "run_times": {"this_property": ["Our DFT code, r²SCAN+U single point with Bader charges (8 atoms, 336 k-points, spin-polarised): 27 s on 16 vCPUs (Intel Xeon)."]}}